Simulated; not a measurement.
{"formula": "NdMoO4Br", "space_group": "P-1", "property": "point defect", "of": {"defect": "Nd on Mo's site", "site": ["Mo", "2i", 0.2745, 0.5895, 0.6314]}, "method": {"name": "r²SCAN supercell at one k-point, searched from several starting structures in PBEsol, corrected for its size, and set against HSE06's band edges, with the 4f electrons of Nd held in the core, as many as Nd³⁺ has", "program": "VASP 6.6.1, with our DFT code for the band edges and the permittivity, and pydefect 0.10.1 for the correction", "known_error": "This sort of defect wasn't checked systematically, but donors' levels deeper than 0.1 eV were 0.4 eV from measured ones on average, and anion vacancies' 0.6 eV; any level at which the 4f shell of Nd gains or loses an electron is missing, and so is any charge that needs one; formation energies were 0.5 eV off for Schottky and Frenkel pairs, nearly all in halides, and a like calculation of neutral oxygen vacancies was 0.8 eV off."}, "notes": ["Aligned by the mean electrostatic potential, HSE06's valence-band top lies 0.41 eV below r²SCAN's, and its conduction-band bottom 0.33 eV above r²SCAN's, whose gap is 2.32 eV with the supercell's settings. The 4f electrons of Nd are held in the core, so any band edge, level or trapping that they would bring is left out. Unless it is said below, a deep level stays put while those edges move, so its depth changes by that edge's shift.", "The competing phases have Nd only as trivalent, so a real phase with another valence could raise the defect's least cost.", "Br₂ and O₂ are taken as no richer than at 1000 K and 1 bar, and all else is at 0 K.", "The remaining notes are on the crystal's structure and ground state.", "Nd is calculated as trivalent, with its 4f electrons held in the core, so their moment and levels are left out. Its PAW file is pslibrary's, regenerated with an added f projector that was set by agreement with VASP.", "The gap in r²SCAN is usually too narrow, but the 4f levels that are left out, above all Pr's and Tb's, can really lie inside a wide gap, and make the real one narrower still."], "caution": "Some of these results are doubtful; see the notes after them.", "values": {"host_band_gap_eV": 3.06, "stable_charges": [-1, -3], "further_charges_may_be_stable": true, "transition_levels": [{"charges": "-1/-3", "above_valence_band_eV": 1.45, "below_conduction_band_eV": 1.62}], "formation_energy_with_fermi_level_at_valence_band_top_eV": {"-1": 8.07, "-2": 9.55, "-3": 10.96}, "formation_energy_with_fermi_level_in_mid_gap_eV": 6.37, "growth_for_these_energies": {"favours_the_defect": "most", "chemical_potentials_from_elements_at_0_K_eV": {"Nd": -5.91, "Mo": -1.31}, "in_equilibrium_with": ["Br₂ gas at 1000 K and 1 bar", "solid Nd₂Mo₃O₁₂ from the Materials Project", "solid NdOBr from the Materials Project"]}, "opposite_growth": {"chemical_potentials_from_elements_at_0_K_eV": {"Nd": -5.91, "Mo": -1.25}, "in_equilibrium_with": ["Br₂ gas at 1000 K and 1 bar", "solid MoO₂ from the Materials Project"], "adds_to_formation_energy_eV": 0.07}}, "structure": {"cell": {"a": 6.975, "b": 7.435, "c": 11.295, "alpha": 106.49, "beta": 106.85, "gamma": 92.25}, "sites": [["Nd", "2i", 0.1032, 0.3577, 0.2319], ["Nd", "2i", 0.1428, 0.1256, 0.731], ["Mo", "2i", 0.2343, 0.8191, 0.1341], ["Mo", "2i", 0.2745, 0.5895, 0.6314], ["O", "2i", 0.109, 0.021, 0.1794], ["O", "2i", 0.1246, 0.6628, 0.1994], ["O", "2i", 0.1635, 0.7932, 0.6972], ["O", "2i", 0.1761, 0.7326, 0.9652], ["O", "2i", 0.1815, 0.509, 0.4612], ["O", "2i", 0.19, 0.4295, 0.7025], ["O", "2i", 0.4629, 0.3683, 0.3218], ["O", "2i", 0.4957, 0.8685, 0.2066], ["Br", "2i", 0.2449, 0.0338, 0.4827], ["Br", "2i", 0.3056, 0.288, 0.0196]], "relaxed_in": "r²SCAN", "starting_structure": "a calculated one from the Materials Project"}, "ground_state": {"method": "r²SCAN", "program": "our DFT code", "energy_above_hull_meV_per_atom": 0, "magnetic_order_without_4f_moments": "none"}, "notes_on_the_results": {"notes": ["Charges from −1 to −3 were calculated, in a supercell of 56 atoms whose images lie 10.0 Å apart. There, at one mean-value k-point, away from Γ, VASP relaxed ten defect structures with PBEsol, and then, with r²SCAN, the best at each charge that the defect held. A relaxation stops, often at its first step in the second functional, once it is predicted to gain under 4 meV more in the first or 8 meV in the second, and that gain is counted. One that runs out of steps may have up to 50 meV left. The size correction (after Kumagai and Oba) uses a static permittivity of 8.5 to 10.4 by axis. Of two sites it is on the one that is lowest at a charge of −3, by 0.70 eV in PBEsol. Its other charges were started only there, and on another site its levels may differ.", "The level (−1/−3) takes more than one electron at once, but there the charge −2 lies 0.03 eV higher, so near that a negative U isn't shown. It isn't known whether the defect can turn positive.", "At a charge of −3, it has 4 O at 2.16 to 2.29 Å, where Mo had 4 O at 1.74 to 1.80 Å, and lies 0.3 Å off the site, and 2 O atoms have moved 0.8 to 1.0 Å away from the defect's site. At a charge of −1, it has 4 O at 2.19 to 2.44 Å, where Mo had 4 O at 1.74 to 1.80 Å, and lies 0.3 Å off the site, and 2 O atoms have moved 0.8 to 0.9 Å away from the defect's site, and one Br and one O have formed a bond of 1.82 Å.", "At a charge of −1 the defect can capture an electron from the conduction-band bottom, which frees 1.59 eV. Its luminescence isn't settled, since with the atoms held the charge of −2 didn't stay on the defect, so these numbers are only for information. The atoms then move, by 7.4 amu^½ Å in mass-weighted distance, and give 2.03 eV to phonons, which is more than that, so it gives off no light. By the forces that set off that motion, the phonons' mean energy is 32 meV, and so the Huang–Rhys factor is 63. The two states' parabolas cross 0.02 eV up, which is the classical barrier to capture without light. Any error in HSE06's gap passes into these energies. This capture is at the level (−1/−2), 1.48 eV above the valence-band top and 1.59 eV below the conduction-band bottom. That isn't among the levels above, since the state at a charge of −2 misses being stable by 0.03 eV where it comes nearest. In that state, with one unpaired electron and 75% of the atoms' spin on one O, it has 4 O at 2.20 to 2.32 Å, where Mo had 4 O at 1.74 to 1.80 Å, and lies 0.4 Å off the site, and 2 O atoms have moved 0.8 to 1.0 Å away from the defect's site.", "These further numbers aren't settled. With a calculated band mass of 1.6 free-electron masses, a hydrogen-like model would bind the hole at a charge of 0 by roughly 0.25 eV.", "No charge more positive than −1 was calculated. The defect may rearrange again to take more carriers, so which of those are stable isn't known.", "These numbers aren't settled, and are only for information. With the Fermi level at the valence-band top, the formation energy came out at 7.82 eV or less at a charge of 0. A bound isn't a run's energy, but that of the next charge with a weakly bound carrier added.", "The size correction reaches 1.5 eV, so the energy at a charge of −3 is less sure. This Nd has no valence electron left to give once the defect's charge is −3, so at −1 the further holes are on the host's atoms. Only the nearest neighbours are listed, so longer bonds may be left out. In such a compound of Mo, HSE06's gap may be too wide as well as too narrow, and the levels' depths err with it. The edges' error also passes into the formation energies of charged states, and of those with a shallow or localised carrier.", "Another form of this crystal is 2 meV per atom lower, so this one may be unstable to a distortion that this supercell can't hold."]}, "run_times": {"this_property": ["Our DFT code, r²SCAN single point (28 atoms, 24 k-points): 8 s on 16 vCPUs (AMD EPYC).", "Our DFT code, HSE06 single point with band energies (28 atoms, 24 k-points, bands at 3 k-points): 5.3 min on 32 vCPUs (Intel Xeon).", "Our DFT code, r²SCAN single point with band energies (28 atoms, 48 k-points, bands at 4 k-points): 14 s on 16 vCPUs (AMD EPYC).", "Our DFT code, r²SCAN DFPT Γ-point phonons, permittivity and Born charges with their ground state (28 atoms, 36 k-points, 144-point k-mesh for the field's response in a reduced basis): 98 min on 16 vCPUs (AMD EPYC).", "pydefect, finite-size charge corrections, 15 runs: 2 to 3 s each on 4 vCPUs, summing to 34 s.", "Its runs, timed or not, include those on the perfect crystal, and any on an element, but not those behind its hull of competing phases."]}}